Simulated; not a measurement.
{"formula": "Mo3N2", "space_group": "R-3m", "property": "barrier to an atom's migration", "of": {"atom": "N", "mechanism": "vacancy", "path": "the easiest"}, "method": {"name": "r²SCAN in a supercell, on paths from nudged elastic bands in the learned potential PET-MAD", "program": "The DFT code, with UPET 0.3.1 and ASE 3.30 for the paths", "known_error": ""}, "notes": ["The barrier is the least energy, above the lowest form of one isolated vacancy, at which the hops that were found join into an endless path. The energy to make the vacancy, its binding to other defects, and zero-point motion are left out.", "The supercell has 80 atoms and repeats every 10.3 Å, with the crystal's lattice held. The vacancy is neutral, since the crystal is a metal.", "The potential's own figures and the size corrections come from structures that the learned potential PET-MAD relaxed and DFT didn't. The potential was trained on r²SCAN.", "Each energy has its own size correction, for the strain between the defect and its periodic copies, which the potential finds in a cell of 320 atoms.", "The search follows a limited number of forms and hops, and can miss a lower path.", "Fixed settings of the search for hops, unless a run says otherwise: BFGS relaxes the defect's forms to 0.015 eV/Å or for 150 steps, whichever comes first. Each hop is first relaxed halfway along, in up to 5 of the roomiest ways past the atoms in between. Only hops that may bear on a barrier, and a few more, get a band, by one of those ways. Another way gets one only if its middle lies below that band's top, so a lower way can be missed. A band starts with 5 to 9 images between its ends, and has springs of 1 eV/Å² and the improved tangent. FIRE moves it to 0.3 eV/Å or for 25 steps, and then, with its top image climbing and looser limits for the others, to 0.04 eV/Å or for 80 steps. A band that passes a resting place is split there. A top image that hasn't settled is then moved on its own, by BFGS. A hop is given up if its ends relax to other places, if over 0.12 eV/Å is left on its top image, or if an atom jumps over 2.2 Å between images. In a larger cell BFGS relaxes each form and saddle to 0.01 eV/Å or for 110 steps, with a saddle kept from moving along its unstable mode, or along its band if none is found. It counts as lost there if its fastest atom's distance to one of its 4 nearest neighbours changes by over 0.3 Å. Any band still running 120 minutes into the search is stopped, and so is any relaxation at 180 minutes.", "Fixed settings of the denser bands in PET-MAD: up to 12 hops that still have no saddle, and may decide the easiest path or the barrier that was asked for, get such bands from two starts, and keep the lower. Those have 7 to 35 images between their ends, whatever number the run has set, and springs of 5 eV/Å². FIRE moves them whole for up to 250 steps, and only then do their top images climb, by BFGS. They are given up 220 minutes into the search, and in this potential the search's other two limits on time are 180 minutes longer than usual.", "Fixed settings of DFT's correction of a hop: it takes up to 10 quasi-Newton steps, which start from the potential's force constants and move no atom over 0.2 Å. They end once the next is predicted to change the energy by under 0.02 eV, or 0.06 after the last that is allowed, and that change is added. A saddle whose first forces reach 0.15 eV/Å (rms) is also tested by a step off it, if any step is left."], "caution": "Some of these results are doubtful; see the notes after them.", "structure": {"cell": {"a": 2.851, "c": 23.88}, "sites": [["Mo", "3a", 0, 0, 0], ["Mo", "6c", 0, 0, 0.1178], ["N", "6c", 0, 0, 0.2724]], "relaxed_in": "r²SCAN", "starting_structure": "a calculated one from the Open Quantum Materials Database"}, "values": {"barrier_eV": 2.42, "path_crosses_the_crystal": "in the ab plane", "hops_calculated_in_DFT": [{"between": "two N sites", "length_Å": 2.85, "direction": "along a", "saddle_above_the_lowest_form_eV": 2.42}], "energy_above_the_lowest_form_eV": {"the form that turned up along a path": 0.0, "the plain vacancy": 0.01}, "neighbours_of_the_moving_atom": {"at_the_limiting_saddle": "4 Mo at 1.99 to 2.16 Å and 1 N at 2.29 Å", "nearest_other_atom_there": "Mo at 2.43 Å", "nearest_Mo_there_had_they_not_moved": "1.88 to 2.22 Å", "nearest_Mo_when_it_is_on_its_lattice_site": "6 at 2.13 to 2.20 Å"}, "size_correction_in_the_barrier_eV": 0.01, "by_the_learned_potential_alone": {"barrier_eV": 2.31, "energies_along_the_limiting_hop_without_size_correction_eV": [0.0, 0.42, 1.74, 2.24, 2.14, 2.29, 1.71, 0.37, 0.05], "limiting_hop_bows_by_Å": 0.5}}, "ground_state": {"method": "r²SCAN", "program": "dft", "energy_above_hull_meV_per_atom": 15, "magnetic_order": "none"}, "notes_on_the_results": {"notes": ["In PET-MAD the perfect supercell is slightly unstable: relaxed from small random shifts, its atoms end up to 0.11 Å from their sites, and its energy falls by 7.0 meV per atom, or 0.56 eV in all. The hops are those of the distorted supercell, with one of each kind standing for the rest, though sites that should be alike differ by 0.05 eV.", "As the potential relaxes it, without DFT, the vacancy can rest in several forms. The lowest turned up only along one of the paths, and is on a single site. Another, which is 0.06 eV higher, is on a single site too, with the atoms round it relaxed differently.", "In the potential, and before any correction for the cell's size, the limiting hop has a resting place on the way, 0.16 eV below the saddle.", "On the potential's vacancy and saddle, r²SCAN found forces of 0.79 eV/Å (rms). Relaxing them in r²SCAN moved atoms by up to 0.14 Å. That took 5 steps for the vacancy and 3 steps for the saddle.", "Of 6 candidate hops, the potential has a finished band for each. With no correction for the cell's size, it has the limiting hop's top at 2.29 eV. The lowest hops that this calculation left to the potential are one of 6.03 Å, with its top at 3.46 eV; one of 3.34 Å, at 4.27 eV; one of 4.39 Å, at 6.24 eV.", "Joining hops into one network in all three directions takes 4.58 eV, by a calculation that rests partly on structures which only the potential relaxed.", "In the supercell the potential has 2.29 eV for the saddle that limits its own easiest path, and on the same structures, with no atom moved, a second potential, PET-OMat, has 1.87 eV."]}, "run_times": {"this_property": ["The learned potential PET-MAD, relaxations and nudged elastic bands for a vacancy's hops, then single points of the smaller cell in PET-OMat (79 atoms, at least 6 paths, minima and saddles relaxed again with 319 atoms): 1.9 h on 16 vCPUs (AMD EPYC).", "The learned potential PET-MAD, finite-difference Hessian to precondition DFT's steps, 3 runs (79 atoms): 92 to 95 s each on 4 vCPUs (AMD EPYC), summing to 4.7 min.", "r²SCAN single point, 16 runs (79 atoms, 4×4×4 k-mesh): 1.8 to 3.9 min each on 16 vCPUs, summing to 42 min.", "Together these used 42 vCPU-hours."]}}